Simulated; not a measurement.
{"formula": "Li3CdGa", "space_group": "P2_1/m", "property": "relaxed structure and formation energy", "method": {"name": "r²SCAN", "program": "dft", "known_error": "On alloys and other crystals with few anions or none in our tests, it missed measured formation enthalpies by 0.05 eV per atom and volumes by 1.5% on average. Its competing phases and elements may have used any of our builds. Put on one zero, their energies agreed within 0.13 meV per atom in nine of ten, but about one magnetic run in fifty ended in another state."}, "notes": ["A learned potential took the relaxation's first steps, and DFT finished it. No distortion of lower symmetry was looked for, except any that an order of spins or orbitals brings, so the crystal may be unstable against one.", "The hull is built from a list of measured and predicted phases of these elements, in the same method. Most of those were relaxed by a learned potential and then loosely by DFT, which in a few left the potential's cell as it was.", "The states at the Fermi level are averaged over about 0.1 eV.", "A label such as Li1 counts that element's sites, in the structure's order.", "The formation energy is relative to bcc Li, hcp Cd and α-Ga.", "Our list of phases has no other structure of this formula, so none was compared."], "values": {"formation_energy_eV_per_atom": -0.287, "energy_above_hull_meV_per_atom": 12, "cohesive_energy_eV_per_atom": 2.01, "band_gap_eV": 0.0, "states_at_fermi_level_per_eV_per_atom": 0.24, "unenhanced_sommerfeld_coefficient_mJ_per_K2_per_mol_of_atoms": 0.56, "density_g_per_cm3": 4.05, "volume_Å3_per_atom": 16.65, "magnetic_order": "none", "dimensions_of_bonding": 3, "is_polar": false, "nearest_neighbours_Å": {"Li–Ga": 2.65, "Li–Li": 2.71, "Li–Cd": 2.76}, "neighbours": {"Li1": "3 Ga (1 at 2.65 and 2 at 3.09 Å), 4 Li (2 at 2.71, 1 at 2.72 and 1 at 2.91 Å) and 3 Cd (2 at 2.76 and 1 at 2.87 Å)", "Li2": "6 Li at 2.71 to 2.91 Å, 3 Ga (1 at 2.73 and 2 at 3.18 Å) and 4 Cd (1 at 2.84, 1 at 3.20 and 2 at 3.21 Å)", "Li3": "6 Li at 2.72 to 3.15 Å, 4 Ga (2 at 2.76, 1 at 2.89 and 1 at 3.15 Å) and 3 Cd (1 at 2.94 and 2 at 3.16 Å)", "Cd": "10 Li at 2.76 to 3.21 Å, 1 Ga at 2.78 Å and 2 Cd at 2.84 Å", "Ga": "10 Li at 2.65 to 3.18 Å, 2 Ga at 2.68 Å and 1 Cd at 2.78 Å"}, "lowest_mixture_of_other_formulas": [{"formula": "Li2Ga", "space_group": "Cmcm", "share_of_atoms": 0.6, "formation_energy_eV_per_atom": -0.323, "structure_is_from": "the Materials Project"}, {"formula": "LiCd", "space_group": "Fd-3m", "share_of_atoms": 0.4, "formation_energy_eV_per_atom": -0.262, "structure_is_from": "the Materials Project"}], "energy_above_that_mixture_meV_per_atom": 12}, "structure": {"cell": {"a": 5.449, "b": 4.436, "c": 7.015, "beta": 100.99}, "sites": [["Li", "2e", 0.0455, 0.25, 0.3325], ["Li", "2e", 0.2425, 0.25, 0.7485], ["Li", "2e", 0.4358, 0.25, 0.1424], ["Cd", "2e", 0.6593, 0.25, 0.5591], ["Ga", "2e", 0.864, 0.25, 0.9535]], "relaxed_in": "r²SCAN", "before_relaxation": {"source": "a calculated one from the Alexandria database", "space_group": "P2_1/m", "cell": {"a": 5.582, "b": 4.449, "c": 6.92, "beta": 99.39}, "sites": [["Li", "2e", 0.0489, 0.25, 0.3337], ["Li", "2e", 0.2391, 0.25, 0.7496], ["Li", "2e", 0.4398, 0.25, 0.1432], ["Cd", "2e", 0.6609, 0.25, 0.5586], ["Ga", "2e", 0.8586, 0.25, 0.9569]]}}, "notes_on_the_results": {"notes": ["The relaxed crystal is itself among the listed phases, one from Alexandria.", "No moments survive from a start with parallel spins."]}, "run_times": {"relaxation_and_ground_state": ["The learned potential PET-MAD, first guess at the structure, which DFT may not use (10 atoms): 10 s on 4 vCPUs (Intel Xeon).", "r²SCAN single point, 2 runs (10 atoms): 13 s (200 k-points, light settings) and 14 s (60 k-points, spin-polarised) on 4 vCPUs (Intel Xeon).", "r²SCAN single point, 2 runs (10 atoms): 6 s (200 k-points, spin-polarised, light settings) and 13 s (540 k-points) on 16 vCPUs (Intel Xeon).", "r²SCAN relaxation, 2 runs (10 atoms): 10 s (240 k-points, 8 steps) and 26 s (540 k-points, 6 steps) on 16 vCPUs (Intel Xeon).", "r²SCAN single point with band energies (10 atoms, 240 k-points, bands at 365 k-points): 10 s on 16 vCPUs (Intel Xeon).", "Together these used 20 vCPU-minutes."]}}